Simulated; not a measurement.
{"formula": "Sc6RhAs2", "space_group": "P-62m", "property": "Bader charges", "method": {"name": "r²SCAN, with Bader's analysis of the density", "program": "our DFT code", "known_error": "In our tests on over 100 crystals, our DFT code's and VASP's mean charges of an element differed by 0.01 e in the median, and by about 0.3 e at most, in perchlorates, where our DFT code's match a calculation with all the electrons."}, "notes": ["A Bader charge is not an oxidation state: in a salt it's usually smaller, and in an alloy it also counts how the atoms share the space.", "Our own script averages the atoms' charges, and gives any maximum of the density on a bond between two like atoms of a non-metal or metalloid to those atoms.", "Electrons between the atoms, as in an electride, count as an atom's unless the density has a maximum there.", "The remaining notes are on the crystal's structure and ground state.", "r²SCAN can give a metal moments that are too large, or that the real one lacks, and can choose the wrong order."], "structure": {"cell": {"a": 7.389, "c": 3.842}, "sites": [["Sc", "3f", 0.4084, 0, 0], ["Sc", "3g", 0.7504, 0, 0.5], ["Rh", "1a", 0, 0, 0], ["As", "2d", "1/3", "2/3", 0.5]], "relaxed_in": "r²SCAN", "starting_structure": "a calculated one from the Alexandria database"}, "values": {"mean_charges_e": {"Sc": 1.32, "Rh": -3.51, "As": -2.21}, "mean_basin_volumes_Å3": {"Sc": 13.3, "Rh": 37.2, "As": 32.4}}, "ground_state": {"method": "r²SCAN", "program": "our DFT code", "energy_above_hull_meV_per_atom": 21, "magnetic_order": "ferromagnetic"}, "run_times": {"this_property": ["Our DFT code, r²SCAN single point with Bader charges (9 atoms, 624 k-points, spin-polarised): 1.9 min on 4 vCPUs (AMD EPYC)."]}}